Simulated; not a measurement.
{"material": "amorphous Hf₆₁Al₃₉ oxide", "family": "amorphous high-κ oxides", "design": {"base": "Hf", "second": "Al", "second_percent": 39, "third": null, "third_percent": 0, "fourth": null, "fourth_percent": 0, "nitrogen": 0}, "nominal_atomic_percent": {"Al": 13.9, "Hf": 21.75, "O": 64.35}, "method": "One cell of this glass, which learned potentials quenched from the melt and DFT then relaxed. One cell's values scatter about the glass's. Springs kept the hot anions from pairing. So fast a quench leaves more disorder than a real glass has, and the composition may really crystallise or unmix. VASP then calculated the cells in r²SCAN+rVV10 at one k-point, without spin. A cell counts as relaxed if no force is over 0.15 eV/Å. A learned potential proposes how the ions follow a strain or a field, and directions in which it slides are pinned. That can leave one cell's modulus a fifth too high. The moduli are Voigt's averages, an upper bound. Neighbours are counted within 1.32 times the cation's usual distance to its three nearest anions, and their means are over the cations. The mean bond length averages each kind of bond's median. The formation energy is from the elements' crystals and molecules, whose runs had their own cutoff and k-meshes, with no correction. The electrons' responses are plain r²SCAN's. The spectrum is of independent electrons on a finer mesh, with the empty bands raised by HSE06's shift. Tauc's line is fitted where α is 30,000 to 200,000 per cm, and no gap is given where it ends well below the cells' lowest transitions. The index is at 633 nm, from ε∞ in a finite field, with that spectrum's dispersion.", "check_against_measurements": {"summary": "Against measurements on dense films and bulk glasses of oxides and oxynitrides, this method's mean error, and its root-mean-square error in a change, were: density 1% low and 5% (45 cases); Young's modulus 18% low and 21% (29 cases); index 1% high and 3% (34 cases); dielectric constant κ 3% low and 37% (76 cases); Tauc gap 13% low and 23% (31 cases, and 1 with no value). Over amorphous materials of all sorts, they were 1% high and 2% for 50 bond lengths, and 1% high and 13% for 53 coordination numbers. No formation energy or thermal conductivity was compared.", "properties": {"density": {"bar": "met", "least_change_taken_as_resolved": "12%"}, "Young's modulus": {"bar": "missed, with an error in a change of 21% (23% among films), against a bar of 11% and 64% for predicting no change", "least_change_taken_as_resolved": "26%"}, "refractive index": {"bar": "missed, with an error in a change of 4.1% among films, against a bar of 3.5% and 19% for predicting no change", "least_change_taken_as_resolved": "7%"}, "dielectric constant κ": {"bar": "missed, with an error in a change of 37% (45% among films), against a bar of 15% and 90% for predicting no change", "least_change_taken_as_resolved": "57%"}, "Tauc gap": {"bar": "missed, with an error in a change of 23%, against a bar of 9% and 39% for predicting no change", "least_change_taken_as_resolved": "26%"}, "mean bond length": {"bar": "missed, with an error in a change of 2.7% among films, against a bar of 2% and 22% for predicting no change", "least_change_taken_as_resolved": "4%"}, "mean coordination number": {"bar": "missed, with an error in a change of 13% (15% among films), against a bar of 10% and 69% for predicting no change", "least_change_taken_as_resolved": "17%"}}}, "atoms_in_the_cell": {"Al": 14, "Hf": 22, "O": 65}, "density_g_per_cm3": 7.458, "youngs_modulus_gpa": 147.778, "mean_coordination": 5.583, "mean_bond_length_angstrom": 1.998, "formation_energy_ev_per_atom": -3.532, "static_dielectric_constant": 13.91, "refractive_index": 1.958, "tauc_gap_ev": 5.672, "bulk_modulus_gpa": 127.072, "shear_modulus_gpa": 56.569, "electronic_dielectric_constant": 3.739, "hse06_gap_between_levels_at_gamma_ev": 5.397, "failures": [], "structure_from_the_learned_potential": {"cubic_cell_side_angstrom": 10.596, "positions_angstrom": {"Al": [[7.043, 1.519, 1.202], [10.429, 0.068, 4.56], [8.225, 0.187, 6.496], [8.494, 8.482, 8.811], [2.394, 2.518, 0.949], [7.027, 8.558, 5.742], [7.987, 5.816, 10.467], [3.734, 7.022, 0.129], [0.216, 2.205, 2.872], [2.647, 9.804, 1.469], [7.884, 2.03, 4.07], [0.411, 8.819, 2.594], [2.818, 4.113, 5.82], [7.902, 9.805, 3.051]], "Hf": [[5.988, 6.309, 8.246], [9.496, 5.755, 2.472], [9.981, 0.015, 0.294], [6.112, 0.514, 8.767], [3.767, 8.649, 4.29], [10.395, 4.526, 7.357], [5.494, 3.913, 3.284], [6.27, 6.855, 2.914], [0.709, 7.146, 10.441], [9.993, 3.287, 0.256], [5.264, 0.571, 5.54], [2.373, 4.517, 9.098], [7.703, 5.295, 5.539], [2.845, 1.92, 7.714], [5.82, 9.095, 0.325], [7.492, 3.271, 8.188], [3.06, 1.8, 3.572], [0.631, 7.096, 5.499], [5.119, 3.755, 0.171], [0.251, 9.96, 7.765], [2.622, 5.931, 3.124], [3.316, 8.709, 7.878]], "O": [[10.457, 0.694, 9.16], [4.0, 5.313, 9.962], [1.329, 5.035, 6.089], [7.032, 7.05, 6.61], [7.837, 1.272, 7.943], [2.481, 7.711, 9.561], [9.608, 6.151, 6.321], [7.457, 3.709, 4.049], [1.163, 3.106, 8.025], [9.521, 9.891, 2.318], [3.505, 4.031, 7.451], [10.375, 7.421, 1.683], [7.686, 6.255, 1.515], [5.895, 0.526, 0.333], [7.2, 1.319, 5.485], [7.95, 6.882, 9.084], [3.967, 3.128, 1.786], [6.524, 3.124, 1.553], [8.905, 9.197, 7.296], [8.281, 6.51, 3.932], [10.115, 8.65, 9.545], [0.617, 6.012, 3.632], [9.75, 3.691, 2.242], [8.75, 3.718, 6.492], [6.859, 8.773, 2.039], [9.545, 1.571, 3.937], [4.215, 7.194, 2.93], [2.911, 0.907, 1.59], [0.403, 1.603, 1.123], [10.1, 0.454, 6.245], [6.007, 2.475, 9.359], [4.786, 1.341, 7.317], [1.712, 3.121, 2.726], [1.335, 3.787, 0.154], [2.196, 0.039, 7.958], [6.756, 4.775, 9.747], [9.217, 3.789, 9.026], [0.13, 8.836, 4.427], [4.974, 2.27, 4.36], [5.498, 7.262, 10.154], [3.308, 2.646, 9.801], [2.629, 2.293, 5.682], [4.105, 0.021, 3.875], [8.18, 9.597, 4.789], [4.733, 9.644, 9.018], [8.595, 1.61, 0.392], [4.334, 7.051, 7.559], [5.933, 5.566, 4.426], [6.428, 4.635, 7.131], [1.036, 9.448, 0.824], [5.841, 8.398, 4.449], [2.192, 8.903, 2.927], [2.281, 6.39, 1.111], [0.742, 5.742, 8.856], [3.5, 4.461, 4.209], [9.695, 5.432, 0.32], [7.255, 0.854, 2.822], [3.926, 8.776, 0.884], [7.468, 9.59, 9.682], [5.271, 5.331, 1.804], [1.287, 8.294, 7.058], [6.52, 9.932, 6.79], [1.221, 0.81, 3.75], [3.939, 9.521, 6.129], [2.583, 7.084, 4.882]]}}, "structure_relaxed_by_dft": {"cubic_cell_side_angstrom": 10.597, "positions_angstrom": {"Al": [[7.043, 1.522, 1.205], [10.446, 0.078, 4.569], [8.232, 0.184, 6.497], [8.498, 8.477, 8.808], [2.395, 2.514, 0.945], [7.024, 8.56, 5.75], [7.975, 5.824, 10.471], [3.738, 7.022, 0.136], [0.22, 2.211, 2.873], [2.643, 9.799, 1.467], [7.886, 2.03, 4.073], [0.398, 8.812, 2.587], [2.825, 4.115, 5.826], [7.894, 9.805, 3.055]], "Hf": [[5.977, 6.295, 8.248], [9.483, 5.749, 2.476], [9.967, 0.012, 0.291], [6.119, 0.514, 8.768], [3.761, 8.644, 4.287], [10.397, 4.529, 7.364], [5.504, 3.914, 3.285], [6.26, 6.86, 2.917], [0.712, 7.16, 10.447], [9.995, 3.282, 0.255], [5.264, 0.566, 5.537], [2.378, 4.535, 9.09], [7.697, 5.299, 5.548], [2.86, 1.921, 7.726], [5.815, 9.098, 0.324], [7.501, 3.266, 8.185], [3.072, 1.807, 3.566], [0.631, 7.097, 5.497], [5.121, 3.751, 0.168], [0.252, 9.963, 7.775], [2.615, 5.919, 3.122], [3.315, 8.717, 7.882]], "O": [[10.473, 0.711, 9.167], [4.011, 5.317, 9.968], [1.334, 5.044, 6.084], [7.025, 7.052, 6.615], [7.844, 1.269, 7.939], [2.49, 7.709, 9.561], [9.609, 6.151, 6.328], [7.47, 3.713, 4.051], [1.18, 3.124, 8.014], [9.506, 9.878, 2.299], [3.517, 4.046, 7.455], [10.363, 7.414, 1.677], [7.672, 6.251, 1.521], [5.899, 0.524, 0.338], [7.205, 1.315, 5.488], [7.941, 6.882, 9.083], [3.974, 3.118, 1.785], [6.528, 3.128, 1.549], [8.902, 9.205, 7.299], [8.274, 6.518, 3.937], [10.123, 8.654, 9.531], [0.605, 6.015, 3.629], [9.763, 3.69, 2.249], [8.749, 3.719, 6.491], [6.846, 8.776, 2.051], [9.549, 1.565, 3.936], [4.207, 7.183, 2.933], [2.899, 0.901, 1.576], [0.392, 1.597, 1.131], [10.104, 0.456, 6.252], [6.014, 2.473, 9.361], [4.792, 1.339, 7.319], [1.72, 3.128, 2.71], [1.336, 3.767, 0.132], [2.201, 0.042, 7.97], [6.756, 4.772, 9.748], [9.225, 3.793, 9.025], [0.122, 8.845, 4.418], [4.994, 2.259, 4.344], [5.499, 7.261, 10.15], [3.318, 2.656, 9.789], [2.657, 2.297, 5.687], [4.092, 0.017, 3.871], [8.17, 9.599, 4.793], [4.738, 9.642, 9.026], [8.589, 1.615, 0.386], [4.327, 7.054, 7.559], [5.933, 5.566, 4.429], [6.43, 4.63, 7.132], [1.031, 9.436, 0.815], [5.836, 8.403, 4.459], [2.181, 8.897, 2.923], [2.274, 6.388, 1.103], [0.739, 5.748, 8.864], [3.505, 4.453, 4.213], [9.677, 5.42, 0.33], [7.258, 0.859, 2.825], [3.926, 8.766, 0.895], [7.483, 9.588, 9.69], [5.261, 5.329, 1.807], [1.293, 8.301, 7.05], [6.518, 9.934, 6.799], [1.232, 0.828, 3.764], [3.945, 9.517, 6.126], [2.576, 7.078, 4.869]]}}, "run_times": ["melt and quench on the learned potential PET-MAD-S 1.6 (with VASP's single points, to correct its pressure), 6 runs (101 atoms): 4,702 to 8,519 s each on 4 vCPUs (AMD EPYC).", "r²SCAN+rVV10 relaxation in VASP, 6 runs (101 atoms): 289 to 581 s each on 16 vCPUs (AMD EPYC).", "r²SCAN response to a field in VASP, 4 runs (101 atoms): 656 to 2,003 s each on 16 vCPUs (AMD EPYC, Intel Xeon).", "r²SCAN+rVV10 force constants in VASP, 4 runs (101 atoms): 492 to 885 s each on 16 vCPUs (AMD EPYC).", "r²SCAN+rVV10 elastic constants in VASP, 6 runs (101 atoms): 798 to 1,071 s each on 16 vCPUs (AMD EPYC, Intel Xeon).", "HSE06 levels in VASP, 4 runs (101 atoms): 129 to 172 s each on 16 vCPUs (AMD EPYC, Intel Xeon).", "r²SCAN optical spectrum in VASP, 4 runs (101 atoms): 443 to 712 s each on 16 vCPUs (AMD EPYC, Intel Xeon)."]}